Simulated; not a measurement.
{"formula": "Ru2GeAs", "space_group": "Pmc2_1", "property": "electric field gradients and quadrupole couplings", "method": {"name": "r²SCAN", "program": "dft", "known_error": "In our tests on 74 crystals, 83 quadrupole couplings of various elements lay typically 10% from the measured ones, and within 25% four times in five, though small ones can be far off."}, "notes": ["The gradients are for atoms at rest. Vzz is the tensor's principal value of largest size. A coupling is the size of eQVzz/h, for the isotope's tabulated quadrupole moment Q (Stone, IAEA, INDC(NDS)-0833, 2021). A site's number counts its element's sites in the structure's order."], "caution": "Some of these results are doubtful; see the notes after them.", "values": {"sites": {"Ru1": {"Vzz_1e21_V_per_m2": 11.1, "asymmetry": 0.7, "isotope": "101Ru", "quadrupole_coupling_size_MHz": 123, "highest_NQR_line_MHz": 34.3}, "Ru2": {"Vzz_1e21_V_per_m2": 4.87, "asymmetry": 0.61, "isotope": "101Ru", "quadrupole_coupling_size_MHz": 54.2, "highest_NQR_line_MHz": 15.3}, "Ge": {"Vzz_1e21_V_per_m2": -10.3, "asymmetry": 0.3, "isotope": "73Ge", "quadrupole_coupling_size_MHz": 48.7, "highest_NQR_line_MHz": 8.05}, "As": {"Vzz_1e21_V_per_m2": -11.2, "asymmetry": 0.54, "Vzz_axis": "at 40° to its shortest bond (to Ru)", "isotope": "75As", "quadrupole_coupling_size_MHz": 84.2, "highest_NQR_line_MHz": 44.1}}}, "structure": {"cell": {"a": 3.116, "b": 6.486, "c": 5.867}, "sites": [["Ru", "2a", 0, 0.0459, 0], ["Ru", "2b", 0.5, 0.4544, 0.0062], ["Ge", "2a", 0, 0.3099, 0.3036], ["As", "2b", 0.5, 0.1938, 0.6954]], "relaxed_in": "r²SCAN", "starting_structure": "a calculated one from the Open Quantum Materials Database"}, "ground_state": {"method": "r²SCAN", "program": "dft", "energy_above_hull_meV_per_atom": 18, "magnetic_order": "none"}, "notes_on_the_results": {"notes": ["By Löwdin's projections, As's p orbital along the axis of Vzz holds 1.21 electrons, and the two across it 1.07 each on average. These counts move charge from anions to cations, so they compare only between sites with like neighbours, and to about 0.03 electron. In our tests an imbalance of under 0.2 electron followed the gradient poorly.", "At Ru1, Ru2 and Ge, a coarser mesh of k-points may change the gradient by up to a quarter, or by 0.04 × 10²¹ V/m² where it is small."]}, "run_times": {"this_property": ["r²SCAN single point with electric field gradients, 2 runs (8 atoms): 23 s (1,584 k-points) and 33 s (3,240 k-points) on 16 vCPUs (AMD EPYC).", "r²SCAN single point (8 atoms, 728 k-points): 62 s on 4 vCPUs (Intel Xeon).", "Together these used 19 vCPU-minutes."]}}